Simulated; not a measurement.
{"formula": "C13H15N3O3", "space_group": "Cc", "property": "band gap", "method": {"name": "HSE06, without phonons or spin–orbit coupling, but for the values that name the coupling", "program": "dft", "known_error": "In our tests on crystals of molecules or rare-gas atoms, HSE06's gap was 2 to 4.6 eV narrower than our G₀W₀'s and 3.8 narrower than one measured band gap, though 0.3 above one edge of absorption."}, "notes": ["HSE06's band edges were sought on its k-mesh, at points where the ground state's bands lie at or near their edges, and where its own levels pointed to a narrower gap. So a place that symmetry doesn't fix is usually taken from those bands, and is only rough.", "Coordinates of k are in the reciprocal axes of the conventional cell."], "structure": {"cell": {"a": 9.013, "b": 10.643, "c": 12.456, "beta": 102.98}, "sites": [["C", "4a", 0, 0.0097, 0], ["C", "4a", 0.0263, 0.3385, 0.4325], ["C", "4a", 0.0391, 0.3426, 0.3154], ["C", "4a", 0.1332, 0.032, 0.4601], ["C", "4a", 0.1368, 0.3761, 0.6147], ["C", "4a", 0.1467, 0.0164, 0.3514], ["C", "4a", 0.2507, 0.0927, 0.5349], ["C", "4a", 0.2738, 0.0605, 0.3182], ["C", "4a", 0.2732, 0.2756, 0.1145], ["C", "4a", 0.3767, 0.1384, 0.5023], ["C", "4a", 0.39, 0.1231, 0.393], ["C", "4a", 0.4013, 0.218, 0.0746], ["C", "4a", 0.401, 0.2137, 0.9632], ["H", "4a", 0.0076, 0.3329, 0.7826], ["H", "4a", 0.0487, 0.4394, 0.2887], ["H", "4a", 0.0588, 0.0322, 0.7926], ["H", "4a", 0.1421, 0.293, 0.3072], ["H", "4a", 0.1878, 0.2041, 0.1197], ["H", "4a", 0.2179, 0.3479, 0.0573], ["H", "4a", 0.238, 0.1073, 0.6184], ["H", "4a", 0.256, 0.4218, 0.7703], ["H", "4a", 0.2834, 0.0471, 0.2339], ["H", "4a", 0.3137, 0.3161, 0.1962], ["H", "4a", 0.2921, 0.4319, 0.4615], ["H", "4a", 0.3053, 0.2501, 0.9027], ["H", "4a", 0.3501, 0.4482, 0.6631], ["H", "4a", 0.4647, 0.1891, 0.5594], ["H", "4a", 0.4412, 0.2019, 0.7615], ["O", "4a", 0.0029, 0.0152, 0.0993], ["O", "4a", 0.0144, 0.3309, 0.865], ["O", "4a", 0.3771, 0.4608, 0.4237], ["N", "4a", 0.0179, 0.3283, 0.6504], ["N", "4a", 0.1441, 0.3838, 0.5079], ["N", "4a", 0.2581, 0.4159, 0.6899]], "relaxed_in": "r²SCAN+rVV10", "starting_structure": "a measured one from the Crystallography Open Database"}, "values": {"band_gap_eV": 4.28, "gap_type": "indirect, but nearly direct", "valence_top_at": "near k = (0.27, 0, −0.55)", "conduction_bottom_at": "Γ", "least_direct_gap_eV": 4.29, "least_direct_gap_at": "Γ", "band_gap_with_spin_orbit_eV": 4.28}, "ground_state": {"method": "r²SCAN+rVV10", "program": "dft", "energy_above_hull_meV_per_atom": 141, "band_gap_eV": 3.47, "magnetic_order": "none"}, "notes_on_the_results": {"notes": ["Spin–orbit coupling doesn't change the gap in r²SCAN on this structure, and so is taken not to change HSE06's.", "The remaining notes are on the crystal's structure and ground state.", "Its volume ends 6% smaller than in the measured structure from which it began. The calculation leaves out thermal and zero-point expansion."]}, "run_times": {"this_property": ["HSE06 single point with band energies (68 atoms, 12 k-points, bands at 4 k-points): 32 s on 16 vCPUs (AMD EPYC).", "r²SCAN single point, 2 runs (68 atoms): 14 s (18 k-points) and 35 s (72 k-points) on 16 vCPUs (Intel Xeon).", "r²SCAN single point with band energies, 2 runs (68 atoms, 18 k-points): 12 s (bands at 17 k-points) and 60 s (bands at 53 k-points) on 16 vCPUs (Intel Xeon).", "r²SCAN+SOC single point with band energies (68 atoms, 18 k-points, with a search for the band edges over many further k-points): 2.7 min on 16 vCPUs (Intel Xeon).", "Together these used 83 vCPU-minutes.", "Of these, the runs added for a study of the band edges with spin–orbit coupling (methods run: r²SCAN, r²SCAN+SOC) used 75 vCPU-minutes.", "A calculation may also rest on runs that weren't added for it."]}}